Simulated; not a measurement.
{"formula": "CsPt(SO4)2", "space_group": "P-1", "property": "magnetic ground state among collinear orders", "method": {"name": "r²SCAN", "program": "dft", "known_error": "On insulators without a U in our tests, it told rightly whether a magnet has a net moment or is an antiferromagnet in 124 of 135, missed measured ordered moments by 0.4 μB on average, and gave an order to 9 of 22 that really have none. Its competing phases and elements may have used any of our builds. Put on one zero, their energies agreed within 0.13 meV per atom in nine of ten, but about one magnetic run in fifty ended in another state."}, "notes": ["The moments are spins alone, and a site's is that within a sphere whose radius is about 0.4 of its atom's shortest bond.", "A label such as O1 counts that element's sites, in the structure's order.", "The values with spin–orbit coupling rest on a further run, with no atom moved and the spins started along c. All the others leave it out.", "With spin–orbit coupling a gap in r²SCAN is usually too narrow, so it needn't be nearer the real one than the gap without.", "The magnetic orders were compared without spin–orbit coupling, which is strong on Pt, and can change which is lowest."], "caution": "Some of these results are doubtful; see the notes after them.", "values": {"magnetic_order": "antiferromagnetic", "kind_of_order_is_decided_in_this_method": true, "net_moment_μB_per_formula_unit": 0.0, "site_moments_μB": {"Pt": [0.36, -0.36], "O1": [0.06, -0.06], "O2": [0.07, -0.07]}, "with_spin_orbit": {"sizes_of_spin_moments_μB": {"Pt": 0.31}}, "without_it_on_the_same_k_points": {"sizes_of_spin_moments_μB": {"Pt": 0.36}}, "list_of_orders": [{"order": "the ground state's order (spins opposed in all of the Pt–Pt pairs at 4.23 Å, none at 5.22 Å and none at 9.15 Å)", "energy_meV_per_magnetic_atom": -2.7}, {"order": "spins opposed in all of the Pt–Pt pairs at 4.23 Å, all at 5.22 Å and all at 9.15 Å", "energy_meV_per_magnetic_atom": -2.7}, {"order": "spins opposed in all of the Pt–Pt pairs at 4.23 Å, none at 5.22 Å and all at 9.15 Å", "energy_meV_per_magnetic_atom": -2.7}, {"order": "spins opposed in all of the Pt–Pt pairs at 4.23 Å, all at 5.22 Å and none at 9.15 Å", "energy_meV_per_magnetic_atom": -2.6}, {"order": "parallel spins", "energy_meV_per_magnetic_atom": 0}]}, "structure": {"cell": {"a": 4.226, "b": 5.225, "c": 9.146, "alpha": 78.33, "beta": 89.81, "gamma": 76.07}, "sites": [["Cs", "1a", 0, 0, 0], ["Pt", "1g", 0, 0.5, 0.5], ["S", "2i", 0.461, 0.6189, 0.7276], ["O", "2i", 0.2121, 0.7255, 0.5934], ["O", "2i", 0.2454, 0.5805, 0.3218], ["O", "2i", 0.3317, 0.4602, 0.85], ["O", "2i", 0.4439, 0.1499, 0.2423]], "relaxed_in": "r²SCAN", "starting_structure": "a calculated one from the Open Quantum Materials Database"}, "ground_state": {"method": "r²SCAN", "program": "dft", "energy_above_hull_meV_per_atom": 4}, "notes_on_the_results": {"notes": ["By their coarse meshes of k-points, the list's energies can be several meV off.", "Spins are opposed in all of the Pt–Pt pairs at 4.23 Å and in none at 5.22 Å. The spins form alternating (100) layers, 4.1 Å apart.", "This is the lowest state found from nine collinear starts. The list's distances and energies, per Pt, are from rougher runs with fewer k-points, on the structure relaxed from parallel spins. With the full k-points, and relaxed only where that promised a gain, this state lies 2.7 meV per Pt below parallel spins. Relaxing this order promised next to no gain, so its structure is the one to which the parallel start relaxed. The list leaves out further states, from −0.1 up.", "Without a U, the gap in r²SCAN of a compound with moments on an open d shell can be several times too narrow."]}}